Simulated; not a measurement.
{"formula": "Mg7Ag3", "space_group": "C2/m", "property": "relaxed structure and formation energy", "method": {"name": "r²SCAN", "program": "dft", "known_error": "On alloys and other crystals with few anions or none in our tests, it missed measured formation enthalpies by 0.05 eV per atom and volumes by 1.5% on average. Its competing phases and elements may have used any of our builds. Put on one zero, their energies agreed within 0.13 meV per atom in nine of ten, but about one magnetic run in fifty ended in another state."}, "notes": ["A learned potential took the relaxation's first steps, and DFT finished it. No distortion of lower symmetry was looked for, except any that an order of spins or orbitals brings, so the crystal may be unstable against one.", "The hull is built from a list of measured and predicted phases of these elements, in the same method. Most of those were relaxed by a learned potential and then loosely by DFT, which in a few left the potential's cell as it was.", "In our tests the cohesive energies of 22 transition metals missed by 0.4 eV per atom on average, and a compound carries its elements' errors in proportion.", "The states at the Fermi level are averaged over about 0.1 eV.", "A label such as Mg1 counts that element's sites, in the structure's order.", "The formation energy is relative to hcp Mg and fcc Ag."], "caution": "Some of these results are doubtful; see the notes after them.", "values": {"formation_energy_eV_per_atom": -0.126, "energy_above_hull_meV_per_atom": 22, "cohesive_energy_eV_per_atom": 2.18, "band_gap_eV": 0.0, "states_at_fermi_level_per_eV_per_atom": 0.26, "unenhanced_sommerfeld_coefficient_mJ_per_K2_per_mol_of_atoms": 0.61, "density_g_per_cm3": 4.18, "volume_Å3_per_atom": 19.6, "magnetic_order": "none", "dimensions_of_bonding": 3, "is_polar": false, "nearest_neighbours_Å": {"Mg–Ag": 2.76}, "neighbours": {"Mg1": "4 Ag (2 at 2.76 and 2 at 2.96 Å) and 8 Mg (4 at 3.09 and 4 at 3.32 Å)", "Mg2": "5 Ag at 2.80 to 3.07 Å and 6 Mg (2 at 3.02, 1 at 3.04 and 3 at 3.13 Å)", "Mg3": "5 Ag (1 at 2.93, 2 at 3.01 and 2 at 3.47 Å) and 8 Mg at 2.97 to 3.14 Å", "Mg4": "5 Ag (2 at 2.92, 2 at 3.08 and 1 at 3.34 Å) and 9 Mg at 2.97 to 3.43 Å", "Ag1": "12 Mg (8 at 2.81 to 2.96 and 4 at 3.47 Å)", "Ag2": "11 Mg at 2.76 to 3.34 Å"}, "shortest_distances_of_other_pairs_Å": {"Ag–Ag": 3.67}, "lowest_mixture_of_other_formulas": [{"formula": "Mg2Ag", "space_group": "Fd-3m", "share_of_atoms": 0.725, "formation_energy_eV_per_atom": -0.16, "structure_is_from": "Alexandria"}, {"formula": "Mg26Ag7", "space_group": "Fm-3", "share_of_atoms": 0.275, "formation_energy_eV_per_atom": -0.117, "structure_is_from": "the Materials Project"}], "energy_above_that_mixture_meV_per_atom": 22}, "structure": {"cell": {"a": 14.498, "b": 4.734, "c": 5.929, "beta": 105.51}, "sites": [["Mg", "2a", 0, 0, 0], ["Mg", "4i", 0.1991, 0, 0.6955], ["Mg", "4i", 0.3796, 0, 0.0994], ["Mg", "4i", 0.4039, 0, 0.6169], ["Ag", "2c", 0, 0, 0.5], ["Ag", "4i", 0.1945, 0, 0.2099]], "relaxed_in": "r²SCAN", "before_relaxation": {"source": "a calculated one from the Alexandria database", "space_group": "C2/m", "cell": {"a": 14.82, "b": 4.727, "c": 5.996, "beta": 107.44}, "sites": [["Mg", "2a", 0, 0, 0], ["Mg", "4i", 0.1989, 0, 0.6943], ["Mg", "4i", 0.3815, 0, 0.1078], ["Mg", "4i", 0.4016, 0, 0.6238], ["Ag", "2c", 0, 0, 0.5], ["Ag", "4i", 0.1957, 0, 0.2057]]}}, "notes_on_the_results": {"notes": ["Learned potentials relaxed some other structures of this formula and put them higher, and DFT didn't calculate them, so one may still be lower. The nearest is in space group P6_3mc, and is estimated to lie about 30 meV per atom higher.", "The relaxed crystal is itself among the listed phases, one from Alexandria.", "No lower state came from starting with parallel spins."]}, "run_times": {"relaxation_and_ground_state": ["The learned potential PET-MAD, first guess at the structure, which DFT may not use (10 atoms): 14 s on 4 vCPUs (AMD EPYC).", "r²SCAN single point, 2 runs (10 atoms): 11 s (200 k-points, light settings) and 13 s (48 k-points, spin-polarised) on 4 vCPUs (AMD EPYC).", "r²SCAN single point, 3 runs (10 atoms): from 9 s (200 k-points, spin-polarised, light settings) to 12 s (540 k-points) on 16 vCPUs (AMD EPYC), summing to 32 s.", "r²SCAN relaxation, 2 runs (10 atoms): 19 s (200 k-points, 8 steps) and 19 s (540 k-points, 5 steps) on 16 vCPUs (AMD EPYC).", "r²SCAN single point with band energies (10 atoms, 243 k-points, bands at 339 k-points): 13 s on 16 vCPUs (Intel Xeon).", "Together these used 25 vCPU-minutes."]}}